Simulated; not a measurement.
{"formula": "RbKGa2H8", "space_group": "R-3", "property": "Bader charges", "method": {"name": "r²SCAN, with Bader's analysis of the density", "program": "our DFT code", "known_error": "In our tests on over 100 crystals, our DFT code's and VASP's mean charges of an element differed by 0.01 e in the median, and by about 0.3 e at most, in perchlorates, where our DFT code's match a calculation with all the electrons."}, "notes": ["A Bader charge is not an oxidation state: in a salt it's usually smaller, and in an alloy it also counts how the atoms share the space.", "Our own script averages the atoms' charges, and gives any maximum of the density on a bond between two like atoms of a non-metal or metalloid to those atoms.", "The remaining notes are on the crystal's structure and ground state.", "The gap in r²SCAN is typically 20 to 30% too narrow, by our tests."], "values": {"mean_charges_e": {"Rb": 0.85, "K": 0.87, "Ga": 1.03, "H": -0.47}, "mean_basin_volumes_Å3": {"Rb": 28.4, "K": 23.4, "Ga": 18.1, "H": 13.8}}, "structure": {"cell": {"a": 5.371, "c": 23.997}, "sites": [["Rb", "3a", 0, 0, 0], ["K", "3b", 0, 0, 0.5], ["Ga", "6c", 0, 0, 0.252], ["H", "6c", 0, 0, 0.3182], ["H", "18f", 0.021, 0.4446, 0.4363]], "relaxed_in": "r²SCAN", "starting_structure": "a calculated one from the Alexandria database"}, "ground_state": {"method": "r²SCAN", "program": "our DFT code", "energy_above_hull_meV_per_atom": 13, "magnetic_order": "none"}, "run_times": {"this_property": ["Our DFT code, r²SCAN single point with Bader charges (12 atoms, 196 k-points): 12 s on 4 vCPUs (Intel Xeon)."]}}